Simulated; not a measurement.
{"formula": "Hf3Fe2Zn", "space_group": "P4/mmm", "property": "magnetocrystalline anisotropy and orbital moments", "method": {"name": "r²SCAN with spin–orbit coupling, in the projected form, by second variation, summed by tetrahedra", "program": "dft", "known_error": "On 20 ferromagnetic metals in our tests, given their measured structures and orders, it had the measured easy direction for 16 and the anisotropy constant within a factor of two for 10, but another order can reverse its sign. r²SCAN has no unique form for spins that can tilt. On 60 random magnets with small cells, in the DFT code but with smearing, older PAW data and coarser k-meshes, the spin–orbit part in its multicollinear form, which we trust less, differed from the projected form's by a median of 21%, and had the other sign for 6. In the projected form, second variation came within 10% of self-consistent runs for 56 of the 58 of those that had both."}, "notes": ["In the calculated order, spins are opposed in all of the Fe–Fe pairs at 3.18 Å and in none at 3.21 Å. The real crystal's pattern can be another.", "With so heavy an element, second variation can be a third off a self-consistent result.", "The anisotropy is for 0 K, and includes the dipolar energy. We haven't tested the orbital moments against measurements.", "An element's sites are numbered as they come in the structure.", "The remaining notes are on the crystal's structure and ground state.", "r²SCAN puts the magnetic metals Cr, Fe and Co too low in energy beside many of their compounds, so one that has been made can seem unstable, most of all where that element is among its competing phases.", "r²SCAN can give a metal moments that are too large, or that the real one lacks, and can choose the wrong order."], "caution": "The crystal's structure or ground state is in some doubt; see the notes after the results.", "values": {"anisotropy_constant_MJ_per_m3": -1.09, "anisotropy_energy_meV_per_magnetic_atom": -0.34, "easy_plane_at_right_angles_to": "c", "direction_is_clear_of_the_k_point_error": true, "orbital_moments_μB": {"spins along c": {"Hf2": -0.017, "Fe": 0.027, "Zn": -0.001}, "spins along a": {"Hf2": -0.023, "Fe": 0.02, "Zn": -0.003}}}, "structure": {"cell": {"a": 3.205, "c": 9.581}, "sites": [["Hf", "1a", 0, 0, 0], ["Hf", "2g", 0, 0, 0.3198], ["Fe", "2h", 0.5, 0.5, 0.1658], ["Zn", "1d", 0.5, 0.5, 0.5]], "relaxed_in": "r²SCAN", "starting_structure": "a calculated one from the Alexandria database"}, "ground_state": {"method": "r²SCAN", "program": "dft", "energy_above_hull_meV_per_atom": 54, "magnetic_order": "antiferromagnetic", "kind_of_order_is_decided_in_this_method": false}, "notes_on_the_results": {"notes": ["Spin–orbit coupling is added to the collinear state by second variation. In r²SCAN the spin moments within atomic spheres are Hf2 ±0.22, Fe ±1.42, Zn ±0.03 μB.", "The spins lie in the plane at right angles to c. Along c they cost 0.336 meV per magnetic atom more, so K = −1.09 MJ/m³, to within about 0.15 from the k-points and how they are summed. Within the plane, a is easier than [110] by 0.053 meV per magnetic atom.", "In meV per magnetic atom, the energy along a less that along c is made of −0.231 from spin–orbit coupling in second variation with smearing, −0.093 from removing the smearing and −0.011 from the dipolar fields between the atoms (without a sample's shape). Half the change in each element's spin–orbit energy is Hf +0.048, Fe −0.040, Zn −0.002. That splits what two elements cause together equally between them, and would add up to the first part if second order were exact. Here the shares add up to +0.006, which is far from it, so they are at best a rough guide to which element causes the anisotropy.", "Orbital moments are means over a site's atoms, projected on orthogonalised (Löwdin) atomic orbitals, in second variation, and positive where parallel to the atom's spin.", "The dipolar part is summed over the spin density of the run without spin–orbit coupling. It leaves out each atom's field on itself, taking an atom to be all the points that lie nearest to it. With touching spheres as the atoms, it would be −0.010 meV per magnetic atom, in place of −0.011.", "In its projected form, r²SCAN sees the spin density only along the direction that is being tested, so a tilt of the spins away from that direction has no exchange field.", "By the DFT code's own check, second variation's spin–orbit part may be off even in sign, through terms of higher order in the coupling or too coarse a k-mesh.", "The finest k-mesh has 5,292 points. The directions' energies are summed on it by tetrahedra, which have no smearing but converge more slowly with the k-mesh. The density, the spin and orbital moments and the elements' shares have a Gaussian smearing of 0.1 eV. The PAW data and the cutoff, of 561 eV, are the defaults of the DFT code.", "The remaining notes are on the crystal's structure and ground state.", "The magnetic order is undecided, since the lowest states are too close to rank with confidence."]}, "run_times": {"this_property": ["r²SCAN single point (12 atoms, 196 k-points, spin-polarised): 60 s on 8 vCPUs (Intel Xeon).", "NumPy and SciPy, dipolar sum over the spin density: 11 s on 8 vCPUs (Intel Xeon).", "r²SCAN single point with force-theorem magnetic anisotropy, continued from the converged state, 3 runs (12 atoms, 196 k-points, spin-polarised): from 3.2 min to 21 min (5,292-point k-mesh for the non-self-consistent bands) on 8 vCPUs (Intel Xeon), summing to 33 min.", "Together these used 4.6 vCPU-hours."]}}